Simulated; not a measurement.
{"formula": "Ba3SnTeS4", "space_group": "Cmcm", "property": "point defect", "of": {"defect": "Sn on Ba's site", "site": ["Ba", "4c", 0, 0.0498, 0.25]}, "method": {"name": "r²SCAN+rVV10 supercell at one k-point, searched from several starting structures in PBEsol, corrected for its size, and set against HSE06's band edges", "program": "VASP 6.6.1, with our DFT code for the band edges and the permittivity, and pydefect 0.10.1 for the correction"}, "notes": ["Charges from +2 to 0 were calculated, in a supercell of 54 atoms whose images lie 9.8 Å apart. There, at one mean-value k-point, away from Γ, VASP relaxed twelve defect structures with PBEsol, and then, with r²SCAN+rVV10, the best at each charge that the defect held. A relaxation stops, often at its first step in the second functional, once it is predicted to gain under 4 meV more in the first or 8 meV in the second, and that gain is counted. One that runs out of steps may have up to 50 meV left. The size correction (after Kumagai and Oba) uses a static permittivity of 13 to 27 by axis.", "The remaining notes are on the crystal's structure and ground state.", "The gap in r²SCAN+rVV10 is typically 20 to 30% too narrow, by our tests.", "With spin–orbit coupling a gap in r²SCAN+rVV10 is usually too narrow, so it needn't be nearer the real one than the gap without."], "caution": "Some of these results are doubtful; see the notes after them.", "structure": {"cell": {"a": 6.968, "b": 16.442, "c": 9.795}, "sites": [["Ba", "4c", 0, 0.0498, 0.25], ["Ba", "8f", 0, 0.3456, 0.0164], ["Sn", "4c", 0, 0.8162, 0.25], ["Te", "4c", 0, 0.504, 0.25], ["S", "8f", 0, 0.1068, 0.5475], ["S", "8g", 0.2264, 0.2313, 0.25]], "relaxed_in": "r²SCAN+rVV10", "starting_structure": "a calculated one from the Open Quantum Materials Database"}, "values": {"host_band_gap_eV": 2.76, "stable_charges": [2, 1, 0], "further_charges_may_be_stable": true, "transition_levels": [{"charges": "+2/+1", "above_valence_band_eV": 0.1, "below_conduction_band_eV": 2.66}, {"charges": "+1/0", "above_valence_band_eV": 0.39, "below_conduction_band_eV": 2.37}], "formation_energy_with_fermi_level_at_valence_band_top_eV": {"+2": 0.15, "+1": 0.25, "0": 0.64}, "formation_energy_with_fermi_level_in_mid_gap_eV": 0.64, "growth_for_these_energies": {"favours_the_defect": "most", "chemical_potentials_from_elements_at_0_K_eV": {"Sn": -0.27, "Ba": -3.94}, "in_equilibrium_with": ["the phases into which the crystal would decompose, in its place", "solid BaS from the Materials Project", "solid BaSnS₂ from the Materials Project"]}, "opposite_growth": {"chemical_potentials_from_elements_at_0_K_eV": {"Sn": -0.88, "Ba": -4.25}, "in_equilibrium_with": ["the phases into which the crystal would decompose, in its place", "solid BaS from the Materials Project", "solid Ba₇Sn₃S₁₃ from the Materials Project", "solid Ba₂SnTe₂S₂ (structure by analogy)", "solid BaTe₃ from the Materials Project"], "adds_to_formation_energy_eV": 0.3}, "unpaired_electrons": {"+2": 0, "+1": 1, "0": 0}, "capture_of_a_carrier": {"charge_before": 1, "captures": "electron", "zero_phonon_line_eV": 2.37, "relaxation_energy_eV": 0.59, "mean_phonon_energy_meV": 14, "huang_rhys_factor": 41.4, "classical_barrier_to_nonradiative_capture_eV": 1.35, "emission_peak_if_radiative_eV": 1.78, "emission_width_at_300_K_eV": 0.42}}, "ground_state": {"method": "r²SCAN+rVV10", "program": "our DFT code", "energy_above_hull_meV_per_atom": 10, "magnetic_order": "none"}, "notes_on_the_results": {"notes": ["From another starting structure this defect rearranged the whole cell, so a lower form exists, its energies are upper limits, and its levels may be wrong.", "Aligned by the mean electrostatic potential, HSE06's valence-band top lies 0.31 eV below r²SCAN+rVV10's, and its conduction-band bottom 0.21 eV above r²SCAN+rVV10's, whose gap is 2.23 eV with the supercell's settings. These values leave out spin–orbit coupling, which narrows the ground state's gap by 0.13 eV. Unless it is said below, a deep level stays put while those edges move, so its depth changes by that edge's shift.", "At a charge of +2, it has 2 S at 2.57 Å and 2 Te at 2.77 Å, where Ba had 6 S at 3.06 to 3.37 Å and 2 Te at 3.56 Å (of which 4 S are now 3.26 to 4.36 Å away), and lies 0.8 Å off the site, and 2 Te atoms have moved 0.7 Å towards the defect's site. At a charge of +1, with one unpaired electron and 86% of the atoms' spin on two Te and one Sn, it has 4 S at 2.68 to 3.26 Å and 2 Te at 3.06 Å, where Ba had 6 S at 3.06 to 3.37 Å and 2 Te at 3.56 Å (of which 2 S are now 3.96 to 3.99 Å away), and lies 0.5 Å off the site. At a charge of 0, it has 4 S at 2.75 to 3.14 Å and 2 Te at 3.13 to 3.58 Å, where Ba had 6 S at 3.06 to 3.37 Å and 2 Te at 3.56 Å (of which 2 S are now 3.62 to 3.86 Å away), and lies 0.4 Å off the site.", "These energies put the crystal 10 meV per atom above its competing phases of other formulas, which is within the functional's error, so it is taken as level with them, which narrows the chemical potentials' range or fixes them.", "At a charge of +1 the defect can capture an electron from the conduction-band bottom, which frees 2.37 eV. The atoms then move, by 7.2 amu^½ Å in mass-weighted distance, and give 0.59 eV to phonons, so the emission peaks at 1.78 eV. Of that relaxation, 0.20 eV is the correction for the cell's size, mostly for the ions' polarisation beyond it. The motion and its forces are only those within the cell. By the forces that set off that motion, the phonons' mean energy is 14 meV, and so the Huang–Rhys factor is 41. That makes the band 0.21 eV wide at half its height in the cold, and 0.42 eV at 300 K. The two states' parabolas cross 1.4 eV up, which is the classical barrier to capture without light. Any error in HSE06's gap passes into these energies. Stiff modes rule the phonons' mean energy, so the Huang–Rhys factor is a lower bound. The electron is taken from its band's edge, though by this method it first traps itself in this crystal, by 0.37 eV, which would lower the zero-phonon line by as much. In our tests in GaN, this method's emission peaks were 0.15 to 0.9 eV too low.", "At a charge of +2 at least one starting structure didn't settle, or rearranged the whole cell, and is left out. It didn't settle on every site, so a lower one may have been missed. No run was made at a negative charge, since the search stops where PBEsol shows no level of the defect's own for more electrons, so such a state isn't ruled out. That near the valence-band top, and at so high a charge, (+2/+1) may not lie in the gap at all, given the error of the correction for the cell's size.", "The level (+2/+1) lies inside r²SCAN's own valence band, and would leave the gap if it moved with that edge to HSE06's. By this method, the last hole at a charge of +2 and +1 is bound hardly more deeply, if at all, than one that traps itself in the perfect crystal, which gains 0.34 eV with its self-interaction avoided. So it may belong or pass to the host, and those charges may not be stable. Only the nearest neighbours are listed, so longer bonds may be left out. HSE06 often makes so wide a gap too narrow, by a few tenths of an eV or, in the widest, by over 2 eV, so levels may lie further from one edge or both than is given, and one just inside the true gap may be missed. The edges' error also passes into the formation energies of charged states, and of those with a shallow or localised carrier."], "on_the_method": {"known_error": "This sort of defect wasn't checked systematically, but donors' levels deeper than 0.1 eV were 0.4 eV from measured ones on average, and anion vacancies' 0.6 eV; formation energies were 0.5 eV off for Schottky and Frenkel pairs, nearly all in halides, and a like calculation of neutral oxygen vacancies was 0.8 eV off."}}, "run_times": {"this_property": ["Our DFT code, r²SCAN single point, 2 runs (18 atoms): 21 s (72 k-points) and 22 s (24 k-points) on 4 vCPUs (AMD EPYC).", "Our DFT code, r²SCAN single point with band energies (18 atoms, 24 k-points, bands at 49 k-points): 18 s on 16 vCPUs (AMD EPYC).", "Our DFT code, r²SCAN single point with band energies (18 atoms, 24 k-points, bands at 8 k-points): 21 s on 4 vCPUs (AMD EPYC).", "Our DFT code, HSE06 single point (18 atoms, 32 k-points): 1.9 min on 32 vCPUs (Intel Xeon).", "Our DFT code, r²SCAN single point with band energies (18 atoms, 45 k-points, bands at 4 k-points): 22 s on 4 vCPUs (Intel Xeon).", "Our DFT code, r²SCAN DFPT Γ-point phonons, permittivity and Born charges with their ground state (18 atoms, 36 k-points, further k-points of its own for the field's response): 56 s on 16 vCPUs (AMD EPYC).", "Our DFT code, r²SCAN DFPT Γ-point phonons with their ground state (18 atoms, 120 k-points): 73 s on 16 vCPUs (AMD EPYC).", "pydefect, finite-size charge corrections, 10 runs: 2 to 4 s each on 4 vCPUs (AMD EPYC), summing to 31 s.", "Its runs, timed or not, include those on the perfect crystal, and any on an element, but not those behind its hull of competing phases."]}}